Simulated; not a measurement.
{"formula": "Bi2CdSe4", "space_group": "C2/m", "property": "electric field gradients and quadrupole couplings", "method": {"name": "r²SCAN+rVV10", "program": "dft", "known_error": "In our tests on 74 crystals, 83 quadrupole couplings of various elements lay typically 10% from the measured ones, and within 25% four times in five, though small ones can be far off."}, "notes": ["The gradients are for atoms at rest. Vzz is the tensor's principal value of largest size. A coupling is the size of eQVzz/h, for the isotope's tabulated quadrupole moment Q (Stone, IAEA, INDC(NDS)-0833, 2021, and for Bi arXiv:2503.19488). A site's number counts its element's sites in the structure's order. The gradients are calculated with harder PAW data than usual, which can change the gradients at elements other than Bi by about a tenth.", "Spin–orbit coupling is left out, which can move the gradients at and beside Bi. In our tests it moved some heavy elements' by next to nothing, and Bi's in Bi₂Se₃ by over half.", "The remaining notes are on the crystal's structure and ground state.", "Without spin–orbit coupling, the gap in r²SCAN+rVV10 of a compound of Pb, Bi or Po can be far wider than the real one, as it is in PbTe and Bi₂Te₃.", "With spin–orbit coupling a gap in r²SCAN+rVV10 is usually too narrow, so it needn't be nearer the real one than the gap without."], "caution": "Some of these results are doubtful; see the notes after them.", "values": {"sites": {"Bi1": {"Vzz_1e21_V_per_m2": 2.45, "asymmetry": 0.89, "Vzz_axis": "along c", "isotope": "209Bi", "quadrupole_coupling_size_MHz": 25.0, "highest_NQR_line_MHz": 3.88}, "Bi2": {"Vzz_1e21_V_per_m2": -25.7, "asymmetry": 0.06, "Vzz_axis": "at 17° to its shortest bond (to Se)", "isotope": "209Bi", "quadrupole_coupling_size_MHz": 262, "highest_NQR_line_MHz": 43.7}, "Cd1": {"Vzz_1e21_V_per_m2": -11.9, "asymmetry": 0.0}, "Cd2": {"Vzz_1e21_V_per_m2": -8.76, "asymmetry": 0.01}, "Se1": {"Vzz_1e21_V_per_m2": -6.96, "asymmetry": 0.32}, "Se2": {"Vzz_1e21_V_per_m2": -8.91, "asymmetry": 0.28}, "Se3": {"Vzz_1e21_V_per_m2": 13.6, "asymmetry": 0.17}, "Se4": {"Vzz_1e21_V_per_m2": 4.3, "asymmetry": 0.55}}}, "structure": {"cell": {"a": 13.604, "b": 4.137, "c": 15.278, "beta": 116.61}, "sites": [["Bi", "4i", 0.2197, 0, 0.3719], ["Bi", "4i", 0.3505, 0, 0.1398], ["Cd", "2a", 0, 0, 0], ["Cd", "2c", 0, 0, 0.5], ["Se", "4i", 0.0097, 0, 0.1779], ["Se", "4i", 0.1739, 0, 0.6829], ["Se", "4i", 0.3338, 0, 0.9537], ["Se", "4i", 0.3966, 0, 0.5616]], "relaxed_in": "r²SCAN+rVV10", "starting_structure": "a calculated one from the Open Quantum Materials Database"}, "ground_state": {"method": "r²SCAN+rVV10", "program": "dft", "energy_above_hull_meV_per_atom": 5, "magnetic_order": "none"}, "notes_on_the_results": {"notes": ["By Löwdin's projections, Bi1's p orbital along the axis of Vzz holds 0.76 electrons, and the two across it 0.77 each on average; Bi2's p orbital along the axis of Vzz holds 0.82 electrons, and the two across it 0.75 each on average. These counts move charge from anions to cations, so they compare only between sites with like neighbours, and to about 0.03 electron. In our tests an imbalance of under 0.2 electron followed the gradient poorly.", "Where the asymmetry is near 1, Vzz's sign and axis say little."]}, "run_times": {"this_property": ["r²SCAN+rVV10 single point with electric field gradients (14 atoms, 135 k-points, 800 eV cutoff): 39 s on 16 vCPUs (Intel Xeon).", "r²SCAN+rVV10 single point (14 atoms, 135 k-points): 17 s on 16 vCPUs (Intel Xeon).", "Together these used 15 vCPU-minutes."]}}